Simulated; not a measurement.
{"formula": "AlP", "space_group": "P4_2/mnm", "property": "elastic stiffness", "method": {"name": "r²SCAN, from the stresses under strains of about 1% with the atoms relaxed, at 0 K", "program": "dft", "known_error": "In our tests of r²SCAN on semiconductors and insulators without moments, the bulk modulus was typically 6% from the measured one (167 crystals), and the shear modulus 4%, mostly too high (57)."}, "notes": ["The constants are the independent ones, in Voigt's notation, with x along a and y in the plane of a and b.", "The first three moduli are a polycrystal's, as Hill's means of Reuss's and Voigt's bounds, and they give the sound speeds and the Debye temperature. The hydrostatic bulk modulus is a single crystal's, in the limit of zero pressure. The minimum conductivity is Cahill's estimate of what vibrations alone would carry in the same solid fully disordered, at high temperature, and isn't the crystal's.", "An elastically stable crystal can still have unstable vibrations.", "The remaining notes are on the crystal's structure and ground state.", "The gap in r²SCAN is typically 20 to 30% too narrow, by our tests."], "values": {"bulk_modulus_GPa": 82.5, "shear_modulus_GPa": 34.9, "young_modulus_GPa": 91.6, "poisson_ratio": 0.31, "elastically_stable": true, "elastic_constants_GPa": {"C11": 109, "C12": 67.5, "C13": 56.3, "C33": 172, "C44": 39.5, "C66": 32.5}, "density_g_per_cm3": 2.24, "hydrostatic_bulk_modulus_GPa": 81.5, "bulk_modulus_bounds_GPa": [81.5, 83.5], "shear_modulus_bounds_GPa": [33.4, 36.4], "universal_anisotropy_index": 0.47, "bulk_over_shear_modulus": 2.37, "young_moduli_along_x_y_z_GPa": [64.5, 64.5, 136], "linear_compressibilities_along_x_y_z_per_TPa": [4.8, 4.8, 2.67], "longitudinal_sound_speed_km_per_s": 7.59, "transverse_sound_speed_km_per_s": 3.95, "mean_sound_speed_km_per_s": 4.42, "debye_temperature_K": 473, "minimum_lattice_thermal_conductivity_W_per_m_K": 1.1}, "measured": ["Measured on AlP (F-43m): Debye temperature 687 K (300 K).", "Measured on AlP (F-43m): bulk modulus 95 GPa.", "Measured on AlP (cubic, F-43m): density 2.4 g/cm³ (300 K)."], "structure": {"cell": {"a": 6.643, "c": 3.898}, "sites": [["Al", "4f", 0.1721, 0.1721, 0], ["P", "4g", 0.1872, 0.8128, 0]], "relaxed_in": "r²SCAN", "starting_structure": "a calculated one from the Alexandria database"}, "ground_state": {"method": "r²SCAN", "program": "dft", "energy_above_hull_meV_per_atom": 72, "magnetic_order": "none"}, "notes_on_the_results": {"notes": ["The remaining notes are on the crystal's structure and ground state.", "The crystal lies 72 meV per atom above another structure of this formula, a measured one (COD 9008831) in space group F-43m."]}, "run_times": {"this_property": ["r²SCAN relaxation in a fixed cell for the elastic constants, 2 runs (8 atoms, 108 k-points, 4 steps): 6 to 9 s each on 16 vCPUs (AMD EPYC).", "r²SCAN relaxation in a fixed cell for the elastic constants, 3 runs (8 atoms, 108 k-points): from 6 s (1 step) to 13 s (3 steps) on 4 vCPUs (AMD EPYC), summing to 32 s.", "Together these used 6.1 vCPU-minutes."]}}